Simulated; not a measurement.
{"formula": "CaAu4Zn9", "space_group": "I4/mcm", "property": "Mössbauer parameters", "of": {"nucleus": "197Au"}, "method": {"name": "r²SCAN", "program": "dft", "known_error": "Those of linear gold(I) were 11 to 38% too small, and those of square-planar gold(III) up to 1.9 mm/s off, most of all where the measured one is near zero."}, "notes": ["Spin–orbit coupling is left out, which can move the gradients at and beside Au. In our tests it moved some heavy elements' by next to nothing, and Bi's in Bi₂Se₃ by over half.", "The line was fitted to shifts from −1.47 to +2.45 mm/s, so one outside that range may be further off."], "values": {"sites": {"Au": {"isomer_shift_mm_per_s": null, "quadrupole_splitting_mm_per_s": -1.2, "Vzz_1e21_V_per_m2": -11.3, "asymmetry": 0.01, "Vzz_axis": "at 39° to its shortest bond (to Zn)"}}}, "structure": {"cell": {"a": 8.627, "c": 12.642}, "sites": [["Ca", "4a", 0, 0, 0.25], ["Au", "16l", 0.1779, 0.6779, 0.1234], ["Zn", "4d", 0, 0.5, 0], ["Zn", "16k", 0.0653, 0.1986, 0], ["Zn", "16l", 0.1193, 0.6193, 0.3198]], "relaxed_in": "r²SCAN", "starting_structure": "a guess, made by putting other elements into another crystal's structure, and relaxing or resizing it with learned potentials"}, "ground_state": {"method": "r²SCAN", "program": "dft", "energy_above_hull_meV_per_atom": 0, "magnetic_order": "none"}, "notes_on_the_results": {"notes": ["The parameters are for atoms at rest. Velocities are for the γ ray of 77.3 keV. The splitting has the sign of eQVzz, for the ground level's tabulated quadrupole moment Q of +547 mb (Stone, IAEA, INDC(NDS)-0833, 2021).", "At Au the isomer shift comes out as +3.19 mm/s.", "By Löwdin's projections in the DFT code, Au's d orbitals hold 9.77 electrons, and dxy + dx²−y² − (dxz + dyz)/2 − dz² is +0.02, with z along the axis of Vzz. These counts move charge from anions to cations, so they compare only between sites with like neighbours, and to about 0.03 electron. A positive imbalance makes Vzz more positive, but uneven p orbitals, which aren't counted, often outweigh it.", "The isomer shift is against a source in Pt, from the density at the nucleus by a straight line that is fitted to the measured shifts of 12 sites. It misses those by nearly a fifth of their range, so the shift isn't given as a value."]}, "run_times": {"this_property": ["r²SCAN single point with electric field gradients (28 atoms, 6×6×6 k-mesh): 1.7 min on 4 vCPUs (Intel Xeon).", "r²SCAN single point with electric field gradients on a coarser k-mesh as a check (28 atoms, 5×5×5 k-mesh): 20 s on 4 vCPUs (Intel Xeon).", "r²SCAN single point (28 atoms, 200 k-points): 66 s on 16 vCPUs (Intel Xeon).", "Together these used 26 vCPU-minutes."]}}